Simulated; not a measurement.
{"molecule": "InMe2(nPr)", "what": "The cross section and rate for the ionisation of dimethyl(propyl)indium by electrons, with its polarisability, in the gas", "formula": "C5H13In", "ligands": {"Me": "methyl", "nPr": "propyl"}, "about": "Each species is calculated as one molecule in vacuum, in its lowest form found. Molecules are chosen to fill series, and some have never been made.", "series": ["The ions of MMe2(nPr), in the gas", "The ions of InMe2X, in the gas"], "method": {"structure": "The lowest form found of the neutral, a singlet, from starts that the learned potential OrbMol-v2 proposed. It was relaxed in ωB97X-D3(BJ), in PySCF.", "cross_section": "The binary-encounter-Bethe (BEB) model of Kim and Rudd (Phys. Rev. A 50, 3954), a formula with no fitted constant, on the binding and kinetic energies of Hartree–Fock orbitals from PySCF 2.15.1. Those are in def2-TZVP. The level with the largest share (100%) of the orbital that ωB97X-D3(BJ)'s ion lacks is moved to ωB97M-V's vertical ionisation energy, as is any that lies above that, and the others keep Hartree–Fock's energies, which are often too deep. The rates depend strongly on those levels, so they're rougher than the peak. It's the total over all the ions that a collision gives, but leaves out excitation followed by autoionisation. Orbitals of like energies are listed together. Atoms beyond Ne have that basis uncontracted, and SBKJC core potentials, after Huo and Kim (Chem. Phys. Lett. 319, 576). Ionisation from those cores is left out.", "on_G₀W₀'s_levels": "The same sum, on ωB97X-D3(BJ)'s orbitals in that basis, with their binding energies from PySCF's G₀W₀ (density-fitted, by analytic continuation), and with no level moved. Each estimates a band of the photoelectron spectrum, without spin–orbit coupling, though beyond about 20 eV a real band often breaks up into satellites. Levels that DFT puts deeper than 40 eV only keep DFT's energies, and are marked so. A level's make-up is Löwdin's, in the free atoms' orbitals.", "dipole_and_polarisability": "ωB97M-V without its VV10 term, in PySCF, with all electrons in x2c-TZVPPall and diffuse functions. The polarisability is the electronic part alone, from the dipole in small static fields."}, "checks_against_measurements": ["On 13 measured peak cross sections of main-group molecules (etchants, CO2 and halides of Si, Ga, Ge and Sn), BEB on Hartree–Fock's levels is off by a mean of 1.54 Å² (20.6%), and it misses the limits that were set beforehand (20% in values, 50% in their differences, and 85% of those with the right sign). Its mean signed error is -9.8%, and its largest is 3.71 Å². Its differences between related molecules are 38% off, and 10 of the 11 that are clearly not zero have the right sign. On those 13, BEB on G₀W₀'s levels is off by 22.7%, and misses the limits too. On 7 more (alcohols, oxides of nitrogen and C2H2), which are too few to judge, the two are off by 12.5% and 20.6%, or 16.1% and 19.5% with a rough value for SiMe4.", "The rates, and the cross sections away from the peak, aren't checked.", "On 240 measured photoelectron bands up to 20 eV, of 50 small closed-shell molecules with no metal (matched in order), G₀W₀ is off by a mean of 0.24 eV (1.6%) and at most 1.0 eV, which passes the limit of 3% that was set beforehand. On 58 measured first bands of closed shells, many with heavy atoms, G₀W₀ is off by a mean of 0.15 eV (1.3%) and at most 0.5 eV, which passes the limit of 3% that was set beforehand. Radicals' aren't checked.", "On 16 measured polarisabilities (of hydrides, halides, three metallocenes and OsO4), ωB97M-V is off by a mean of 0.31 Å³ (3.6%), which passes the limit of 6% that was set beforehand, as do its trends. It had no case like this one, so this counts as unchecked."], "vertical_ionisation_energy_eV": {"ωB97M-V": 8.59, "PBE0-D3(BJ)": 8.35, "r²SCAN-D4": 8.19, "B2GP-PLYP-D3(BJ)": 8.5, "CCSD(T)": 8.63}, "Hartree–Fock_orbitals_[binding_eV,kinetic_eV,electrons]": [[9.2, 32.8, 2, "moved to the ionisation energy"], [9.7, 31.7, 2], [12.7, 28.9, 2], [12.8, 33.0, 2], [13.1, 27.2, 2], [13.7, 27.3, 2], [14.4, 25.5, 8], [14.7, 27.5, 2], [16.1, 25.5, 2], [16.7, 23.3, 2], [21.2, 33.9, 2], [24.3, 40.7, 6], [27.2, 115.4, 10], [28.5, 40.3, 2], [96.5, 89.6, 6], [143.8, 59.7, 2], [304.9, 436.0, 10]], "BEB_cross_section_Å²": {"10 eV": 0.312, "12 eV": 0.983, "15 eV": 2.59, "20 eV": 6.75, "30 eV": 12.5, "50 eV": 17.5, "70 eV": 18.5, "100 eV": 18.0, "200 eV": 14.4, "500 eV": 8.53, "1000 eV": 5.21}, "its_peak": {"eV": 74, "Å²": 18.5}, "BEB_rate_coefficient_for_Maxwellian_electrons_m³_per_s": {"kT = 2 eV": {"value": 5.4e-16, "with_the_methods'_highest_and_lowest_ionisation_energies": [5.4e-16, 6.4e-16]}, "kT = 3 eV": {"value": 4e-15, "with_the_methods'_highest_and_lowest_ionisation_energies": [4e-15, 4.4e-15]}, "kT = 5 eV": {"value": 2.5e-14, "with_the_methods'_highest_and_lowest_ionisation_energies": [2.5e-14, 2.6e-14]}, "kT = 10 eV": {"value": 1.3e-13, "with_the_methods'_highest_and_lowest_ionisation_energies": [1.3e-13, 1.3e-13]}}, "on_G₀W₀'s_levels": {"G₀W₀_levels_[binding_eV,kinetic_eV,electrons,make-up]": [[8.8, 34.0, 2, "72% C 2p"], [9.2, 33.0, 2, "77% C 2p"], [12.0, 29.8, 2, "54% C 2p, 43% H 1s"], [12.0, 34.1, 2, "74% C 2p, 23% H 1s"], [12.5, 29.1, 2, "58% C 2p, 33% H 1s"], [12.9, 26.4, 2, "58% C 2p, 22% In 5s"], [13.5, 26.1, 8, "59% C 2p, 37% H 1s"], [13.7, 28.2, 2, "67% C 2p, 28% H 1s"], [15.1, 26.1, 2, "68% C 2p, 27% H 1s"], [15.6, 23.6, 2, "66% C 2p, 27% H 1s"], [19.0, 35.0, 2, "35% H 1s, 32% C 2s"], [21.3, 46.4, 4, "43% C 2s, 34% H 1s"], [21.6, 42.3, 2, "45% C 2s, 31% H 1s"], [23.7, 112.2, 10, "91% In 4d"], [24.7, 38.5, 2, "60% C 2s, 24% H 1s"], [84.4, 89.9, 6, "100% In 4p", "DFT's"], [127.5, 60.5, 2, "98% In 4s", "DFT's"], [279.0, 435.5, 10, "99% C 1s", "DFT's"]], "BEB_cross_section_Å²": {"10 eV": 0.345, "12 eV": 1.03, "15 eV": 3.28, "20 eV": 7.93, "30 eV": 14.5, "50 eV": 19.6, "70 eV": 20.6, "100 eV": 19.9, "200 eV": 15.8, "500 eV": 9.33, "1000 eV": 5.68}, "its_peak": {"eV": 72, "Å²": 20.6}, "BEB_rate_coefficient_for_Maxwellian_electrons_m³_per_s": {"kT = 2 eV": 6.3e-16, "kT = 3 eV": 4.7e-15, "kT = 5 eV": 2.9e-14, "kT = 10 eV": 1.5e-13}, "agreement": "Its first level, at 8.77 eV, is 2% above ωB97M-V's vertical ionisation energy without its spin–orbit shift. Its peak is 11% above that on Hartree–Fock's levels, and its rate at kT = 3 eV is 18% above theirs."}, "in_ωB97M-V": {"dipole_moment_D": 0.29, "mean_polarisability_Å³": 15.2}, "atoms_in_ωB97X-D3(BJ)_Å": "In 0.000 0.000 0.000; C -1.388 -0.722 1.482; H -1.195 -1.780 1.721; H -2.419 -0.660 1.095; H -1.339 -0.139 2.414; C 0.226 -1.094 -1.841; H 1.039 -0.696 -2.466; H 0.428 -2.157 -1.637; H -0.709 -1.048 -2.424; C -0.929 3.161 1.006; C 0.457 2.693 1.448; C 1.135 1.790 0.412; H -1.614 2.304 0.870; H -1.395 3.834 1.743; H -0.876 3.700 0.045; H 0.364 2.155 2.409; H 1.083 3.580 1.659; H 1.298 2.340 -0.532; H 2.139 1.483 0.756", "run_times": ["ωB97X-D3(BJ) relaxations of a neutral species, with its vibrations, and its single points in four functionals and with spin–orbit coupling, and its ions at that structure, its Hartree–Fock orbitals and its dipole in small fields, in PySCF (19 atoms): 805 s on 8 vCPUs (AMD EPYC).", "ωB97X-D3(BJ) single points of a neutral and its cation, with the neutral's Hartree–Fock orbitals and G0W0 levels, in PySCF (19 atoms): 84 s on 8 vCPUs (Intel Xeon)."]}